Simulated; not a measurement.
{"formula": "K9Sm3Si12O32F2", "space_group": "P-1", "property": "orbital make-up of the electronic states", "method": {"name": "r²SCAN, with Löwdin's projections of the states", "program": "our DFT code", "known_error": "In our tests on 61 crystals, our DFT code and VASP agreed within 0.05 eV on a centre and 1 point on a share nine times in ten, but another choice of orbitals often changes a share by 10 to 60% of itself, and typically moves a centre by 0.1 eV, or by 0.3 for an early metal's d and 0.7 for a metal's p."}, "notes": ["Our DFT code projects the states on free atoms' orbitals, made orthogonal by Löwdin's method, and our own script averages over energy, so counts and shares are approximate.", "A shell's centre is the mean energy of the middle 80% of its filled states, over all its element's atoms, and its marks are the means around their 10% and 90% points. Its count includes its share of the bonds, so a formally empty shell has one too.", "What a shell has below the lowest energy that is counted, as in the 2s bands of N, O and F, is left out, so its count can be short.", "Energies are from the valence-band top, and states are counted down to −12 eV, or −17 for K 3p. A shell may have gaps between its marks, so its centre is a mean and needn't be a level. Weight in a distant band can pull a mark far out, and the centre too.", "The shares of the highest filled and the lowest empty state are means over any states that are degenerate with them. Those within 0.3 eV can differ, since a flatter band nearby can outweigh that state.", "The d shell of Sm is wide enough to take in part of the neighbours' states, so its weight in the filled states can be too high.", "The remaining notes are on the crystal's structure and ground state.", "Sm is calculated as trivalent, with its 4f electrons held in the core, so their moment and levels are left out. Its PAW file is pslibrary's, regenerated with an added f projector that was set by agreement with VASP.", "Sm's empty 4f level may really lie below the conduction band, and narrow the gap.", "The gap in r²SCAN is usually too narrow, unless a real 4f level lies inside it."], "caution": "Some of these results are doubtful; see the notes after them.", "values": {"filled_shells": {"K 3p": {"electrons_per_atom": 6.0, "centre_eV": -11.22, "lower_mark_eV": -11.5, "upper_mark_eV": -11.0}, "Sm 5d": {"electrons_per_atom": 1.2, "centre_eV": -2.33, "lower_mark_eV": -4.3, "upper_mark_eV": -0.7}, "Si 3p": {"electrons_per_atom": 0.9, "centre_eV": -4.34, "lower_mark_eV": -7.2, "upper_mark_eV": -1.6}, "O 2p": {"electrons_per_atom": 5.2, "centre_eV": -2.37, "lower_mark_eV": -6.0, "upper_mark_eV": -0.4}, "F 2p": {"electrons_per_atom": 5.9, "centre_eV": -0.8, "lower_mark_eV": -1.0, "upper_mark_eV": -0.6}}, "shares_within_0.3_eV_of_the_valence_band_top_percent": {"O 2p": 95, "Si 3p": 1, "Sm 5d": 1, "the rest": 2}, "shares_within_0.3_eV_of_the_conduction_band_bottom_percent": {"O 2p": 2, "Sm 5d": 2, "Si 3p": 1, "the rest": 94}, "shares_of_the_highest_filled_state_percent": {"O 2p": 95, "Si 3p": 1, "Sm 5d": 1, "the rest": 3}, "shares_of_the_lowest_empty_state_percent": {"Sm 5d": 2, "Si 3p": 1, "O 2p": 1, "the rest": 97}}, "structure": {"cell": {"a": 6.918, "b": 11.401, "c": 11.496, "alpha": 87.44, "beta": 89.57, "gamma": 80.16}, "sites": [["K", "1a", 0, 0, 0], ["K", "2i", 0.2302, 0.385, 0.9816], ["K", "2i", 0.3294, 0.1518, 0.7862], ["K", "2i", 0.3298, 0.1924, 0.2205], ["K", "2i", 0.4854, 0.6698, 0.488], ["Sm", "1f", 0.5, 0, 0.5], ["Sm", "2i", 0.0153, 0.5153, 0.665], ["Si", "2i", 0.0519, 0.2326, 0.5115], ["Si", "2i", 0.1566, 0.9109, 0.3029], ["Si", "2i", 0.1622, 0.8604, 0.6902], ["Si", "2i", 0.188, 0.6958, 0.1617], ["Si", "2i", 0.2181, 0.6645, 0.8844], ["Si", "2i", 0.4807, 0.4827, 0.2582], ["O", "2i", 0.0027, 0.3488, 0.788], ["O", "2i", 0.0105, 0.7876, 0.6257], ["O", "2i", 0.0273, 0.3752, 0.5185], ["O", "2i", 0.0419, 0.9914, 0.7242], ["O", "2i", 0.0449, 0.6003, 0.8454], ["O", "2i", 0.116, 0.8171, 0.4073], ["O", "2i", 0.1881, 0.8373, 0.1827], ["O", "2i", 0.2115, 0.6852, 0.0224], ["O", "2i", 0.217, 0.7947, 0.8185], ["O", "2i", 0.2662, 0.1632, 0.5425], ["O", "2i", 0.3116, 0.4163, 0.3096], ["O", "2i", 0.3447, 0.5159, 0.6518], ["O", "2i", 0.3434, 0.9684, 0.3287], ["O", "2i", 0.3548, 0.8702, 0.6186], ["O", "2i", 0.394, 0.6239, 0.2191], ["O", "2i", 0.435, 0.582, 0.8635], ["F", "2i", 0.2459, 0.1576, 0.004]], "relaxed_in": "r²SCAN", "starting_structure": "a measured one from the Crystallography Open Database"}, "ground_state": {"method": "r²SCAN", "program": "our DFT code", "energy_above_hull_meV_per_atom": 0, "magnetic_order_without_4f_moments": "none"}, "notes_on_the_results": {"notes": ["The highest energy at which K 3p holds most of the states is −10.89 eV, and the next band begins 1.85 eV above that.", "The rest of the states lies in shells that aren't named, such as most elements' outer s, or in no orbital, as between the atoms. At the conduction-band bottom it is so large that the named shells are a poor description. Most metals' empty p shells aren't projected on, so their neighbours' counts and shares take in part of that weight."]}, "run_times": {"this_property": ["Our DFT code, r²SCAN single point with density of states (58 atoms, 36 k-points, 200-point k-mesh for the density of states): 5.2 min on 16 vCPUs (AMD EPYC)."]}}